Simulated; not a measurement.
{"formula": "Sr2Sn(OH)8", "space_group": "P2_1/c", "property": "surface energy and band edges", "of": {"face": "(1 0 0)", "termination": "H (out of OH), with O at 0.45 Å, H at 1.18 Å, O (out of OH) at 1.58 Å and Sr at 2.01 Å beneath it as cut"}, "method": {"name": "r²SCAN on a slab, with HSE06 for the band edges that are marked so", "program": "dft", "known_error": "In our tests on ten faces, ionisation energies were on average 0.4 eV off in HSE06 and 0.8 in r²SCAN, and up to 1.1 and 1.7 too low (MgO), and seven faces' affinities 0.3 and 0.4 eV off on average, and up to 0.9 and 1.2; the surface energy is untested."}, "notes": ["The band edges are the crystal's own, and leave out the face's states in the gap.", "The cut isn't flat, but goes round some atoms.", "The cut breaks 5.9 Sr–O (2.69 Å) bonds per nm², besides 11.8 H···O (1.65 to 1.98 Å) hydrogen bonds, for the two new faces together.", "The slab is bare and stoichiometric. A learned potential (PET-OMat) chose its cut and starting positions, from which r²SCAN relaxed it, with its middle held. A reconstruction may have been missed.", "The values leave out spin–orbit coupling.", "The remaining notes are on the crystal's structure and ground state.", "The gap in r²SCAN is typically 20 to 30% too narrow, by our tests."], "caution": "Some of these results are doubtful; see the notes after them.", "structure": {"cell": {"a": 5.998, "b": 11.065, "c": 6.102, "beta": 112.88}, "sites": [["Sr", "4e", 0.2738, 0.1294, 0.6044], ["Sn", "2a", 0, 0, 0], ["O", "4e", 0.0159, 0.1723, 0.8702], ["O", "4e", 0.1175, 0.5605, 0.2442], ["O", "4e", 0.3524, 0.0268, 0.2402], ["O", "4e", 0.4435, 0.7267, 0.4706], ["H", "4e", 0.144, 0.6997, 0.7365], ["H", "4e", 0.2397, 0.6241, 0.3257], ["H", "4e", 0.3624, 0.7416, 0.0673], ["H", "4e", 0.4231, 0.0858, 0.1686]], "relaxed_in": "r²SCAN", "starting_structure": "a measured one from the Crystallography Open Database", "slab": {"atoms": 114, "thickness_A": 16.6, "surface_cell": {"a": 6.1, "b": 11.06, "gamma": 90.0}}}, "values": {"surface_energy_J_per_m2": 0.34, "ionisation_energy_eV": 6.44, "electron_affinity_eV": 1.8, "ionisation_energy_hse06_eV": 7.25, "electron_affinity_hse06_eV": 1.47, "gap_at_face_eV": 3.9, "filled_surface_states_above_valence_top_eV": 0.74, "tensile_surface_stress_averaged_over_directions_N_per_m": 0.2, "outer_atoms_move_out_from_slab_middle_A": {"H": 0.23}}, "ground_state": {"method": "r²SCAN", "program": "dft", "energy_above_hull_meV_per_atom": 0, "magnetic_order": "none"}, "notes_on_the_results": {"notes": ["Relaxing moves H atoms by up to 1.1 Å, so the values are of a face that has rearranged, and may no longer end as it was cut.", "The remaining notes are on the crystal's structure and ground state.", "Learned potentials relaxed some other structures of this formula and put them higher, and DFT didn't calculate them, so one may still be lower."]}, "run_times": {"this_property": ["The learned potential PET-OMat, first guess at the structure, which DFT may not use (38 atoms): 8 s on 4 vCPUs (Intel Xeon).", "The learned potential PET-OMat, screening and relaxations of candidate slabs, 4 runs: from 2.8 min (at most 128 atoms, 1 face) to 12 min (at most 128 atoms, 10 faces) on 16 vCPUs (Intel Xeon), summing to 30 min.", "r²SCAN relaxation in a fixed cell, 8 runs (cell with vacuum): from 22 s (38 atoms, 9 k-points, 7 steps) to 2.7 min (114 atoms, 6 k-points, 11 steps) on 16 vCPUs (Intel Xeon), summing to 9.4 min.", "r²SCAN single point, 13 runs: from 12 s (38 atoms, 40 k-points) to 63 s (114 atoms, 8 k-points, cell with vacuum) on 16 vCPUs (Intel Xeon), summing to 7.7 min.", "r²SCAN single point (38 atoms, 6 k-points, cell with vacuum): 30 s on 4 vCPUs (Intel Xeon).", "r²SCAN single point with band energies, 4 runs (cell with vacuum): from 87 s (114 atoms, 8 k-points, bands at 14 k-points) to 3.4 min (114 atoms, 8 k-points, bands at 18 k-points) on 16 vCPUs (Intel Xeon), summing to 8.2 min.", "r²SCAN single point with band energies, 2 runs (38 atoms, 18 k-points, bands at 1 k-point): 17 s each on 4 vCPUs (Intel Xeon).", "HSE06 single point with band energies (38 atoms, 18 k-points, bands at 2 k-points): 22 s on 16 vCPUs (Intel Xeon).", "HSE06 single point, 3 runs (cell with vacuum): from 54 s (38 atoms, 6 k-points) to 1.7 min (76 atoms, 6 k-points) on 16 vCPUs, summing to 4.1 min.", "Together these used 16 vCPU-hours.", "These runs were for 4 cuts of its faces together."]}}